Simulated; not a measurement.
{"fragment": "NiCp(NO)", "formula": "NiC5H5NO", "covered_by": "Si*, 14 in the cell, or 13.4 a nm²", "abbreviations": {"Cp": "cyclopentadienyl, C5H5"}, "face": "δ-Ni₂Si(100)", "about": "Part of a network of reactions for the thermal atomic layer deposition of Ni2Si on itself. The slab was cut from the crystal at rev-vdW-DF2's lattice (a = 5.016, b = 3.715, c = 7.040 Å), and is 6.9 Å thick, with its lowest 44% of atoms held and Ni outermost. In rev-vdW-DF2 it had the lowest surface energy, by only 1 to 3%, of 57 endings of 9 low-index faces that aren't polar, each in its smallest cell, at chemical potentials midway between those of the film's equilibria with its two neighbouring solids. In rev-vdW-DF2's tests of this slab with Cl, CO and an adatom, a finer k-mesh than the energies' moved an energy of adsorption by up to 0.007 eV (0.5%), a wider cell (where the site was the same) by 0.009 eV (0.7%), and more held layers by 0.07 eV (5.0%), where the percentages are of those energies' mean size. The film is taken to be this form of the crystal, though it may grow in another, or be amorphous.", "method": "Plane-wave PAW DFT in our DFT code. rev-vdW-DF2 made the structures and vibrations, from starts that learned potentials proposed, and r²SCAN+rVV10, optB88-vdW and RPBE are single points on those structures. optB88-vdW is close kin to rev-vdW-DF2, so their agreement shows little. RPBE has no dispersion, so it binds large fragments too weakly, to the slab and to each other. A star marks what is adsorbed. Energies are electronic, with no zero-point energy unless they say so. PET-MAD ran with D3 dispersion. The slab is Ni48Si24, with its lowest 32 atoms held, in a cell of 1.05 nm² by 25 Å, with a dipole correction. Its k-mesh is 2×2 shifted for structures and 3×3 for energies, which are extrapolated from a Gaussian smearing of 0.2 eV. Each energy had a search for lower electronic states. rev-vdW-DF2's also tested for a magnet, and the other methods have spin only where it found one. In a bond or a structure the slab's atoms are marked (s) and the layer's (l), and z is from the slab's highest atom under the layer alone. Atoms count as bonded within 1.22 times the sum of their covalent radii plus 0.1 Å, and hollows of different stacking aren't told apart. Wavenumbers are with the slab held still, so by the reduced mass the stretch of a bond to one of its atoms is too low, by up to about half where that atom is much the lighter. The layer is held still too, so the stretch of a heavy atom's bond to one of its light atoms can be several times too low. The layer serves as the surface. Its atoms stay near their places in the lowest arrangement found in which all touch the slab, and none of the slab's moves by over about 1.8 Å. Each energy is taken against that layer alone. Whatever the equation names is added to the whole layer. Whether such a layer would form, or last at a process's temperature, isn't tested here.", "the_layer_alone_in_rev-vdW-DF2": {"copies_by_their_bonds": {"Si to 2 Ni": 4, "Si to 3 Ni and 2 Si": 4, "Si to 2 Ni and 1 Si": 2, "Si to 3 Ni and 1 Si": 2, "Si to 1 Ni": 2}, "contacts_of_bonding_length_between_copies": {"Si–Si": 18}}, "known_errors": ["Against 9 binding energies of H, O and small molecules on Ru, Rh and Ir, derived from measurements, the mean absolute error was 0.33 eV (29% of the mean size) in rev-vdW-DF2, 0.49 (43%) in r²SCAN+rVV10, 0.33 (29%) in optB88-vdW and 0.29 (25%) in RPBE. In rev-vdW-DF2, all of them were too strong. RPBE's error is mostly that of NH₃ and two alkanes, which it binds too weakly or not at all. In rev-vdW-DF2, 7 differences between them of over 0.2 eV (0.61 on average) were 25% off, and 100% had the right sign. So rev-vdW-DF2 missed our pass mark (0.2 eV and 25%, with differences under 50% off and 85% right in sign). Trends between faces are barely tested. No measured case had a halogen, a precursor or a large ligand, or was on Mo or a compound.", "In all 26 whole reactions that were checked against tabulated enthalpies (of metal halides, carbonyls and RuO₄), all four methods put the way from the gaseous precursor to the film too far uphill, by a mean 1.6 to 1.9 eV a molecule (47% to 57% of the mean size). Their spread doesn't show this error, and how it's shared among the steps is unknown.", "That check is of clean faces. Among spectators only two values were checked, water's binding among O on Ru and CO's barrier to burning among O on Rh (with 0.44 of a layer, against the measured 0.5), and the mean absolute error was 0.18 eV (20% of the mean size) in rev-vdW-DF2, 0.33 (37%) in r²SCAN+rVV10, 0.18 (21%) in optB88-vdW and 0.27 (30%) in RPBE. These are too few for a pass.", "A lower arrangement may exist. A fragment that is no step's reactant has seldom had such a start.", "Of 161 random states and tops on covered faces, a search twice as long from another seed found one lower by over 0.1 eV for 29 (18%), by 1.12 eV at most, and only a higher one for 25. It found one for 1 of the 2 that had none.", "In 14 random cases with no spin in the narrower cells, VASP's r²SCAN+rVV10 gave the saddles' heights over their two ends within 0.008 eV of this program's on average (1.0% of their mean size), and 0.04 eV at worst."], "search": "The learned potential PET-MAD relaxed 112 starts, and then 96 changes to the lowest. The starts brought the free molecule down onto the layer, and as that could bond its centre to the surface, 72 more were docked. Another learned potential relaxed the lowest again, with more starts. DFT relaxed 4 of the proposed structures.", "reaction": "NiCp(NO)(g) → NiCp(NO)*", "its_energy_eV": {"covered": {"rev-vdW-DF2": -2.79, "r²SCAN+rVV10": -3.28, "optB88-vdW": -2.96, "RPBE": -1.23, "range": "2.05 eV, 80% of their mean size (0.49 eV without RPBE)", "signs": "agree"}, "clean": {"rev-vdW-DF2": -2.93, "r²SCAN+rVV10": -3.27, "optB88-vdW": -2.87, "RPBE": -1.34}}, "rise_from_the_clean_face_eV": {"rev-vdW-DF2": 0.15, "r²SCAN+rVV10": -0.01, "optB88-vdW": -0.09, "RPBE": 0.11, "range": "0.24 eV, of values near zero (0.24 eV without RPBE)", "signs": "differ"}, "in_rev-vdW-DF2": {"bonded": "Ni to 2 Si; N to 2 Si; O to 1 Si", "bonded_on_the_clean_face": "Ni to 3 Ni and 2 Si; C to 1 Ni (×4); N to 1 Ni", "bonds_to_the_slab_Å": {"Ni1–Si(l)": [2.23, 2.34], "N12–Si(l)": [1.83, 1.83], "O13–Si(l)": [1.73]}, "own_bonds_Å": {"Ni1–C2": 2.15, "Ni1–C4": 2.15, "C2–C4": 1.43, "Ni1–C6": 2.14, "C4–C6": 1.42, "Ni1–C8": 2.06, "C6–C8": 1.44, "Ni1–C10": 2.09, "C2–C10": 1.42, "C8–C10": 1.44, "Ni1–N12": 1.94, "N12–O13": 1.46}, "bader_charge_e": -2.12, "bader_charges_e": {"Ni1": 0.23, "C2": -0.09, "C4": -0.09, "C6": -0.1, "C8": -0.12, "C10": -0.1, "N12": -1.21, "O13": -0.96}, "work_function_eV": {"the_layer_alone": 4.92, "with_it": 4.36}, "structure_Å": "Ni1 0.00 0.00 3.05; C2 0.02 -0.53 5.13; H3 -0.03 -1.55 5.50; C4 1.22 0.19 4.82; H5 2.23 -0.21 4.89; C6 0.87 1.48 4.33; H7 1.55 2.26 4.02; C8 -0.57 1.54 4.29; H9 -1.16 2.41 4.00; C10 -1.09 0.30 4.81; H11 -2.14 0.05 4.91; N12 0.91 -1.31 1.95; O13 1.51 -2.44 2.65; Si(l) -0.86 -1.31 1.46; Si(l) -0.79 1.21 1.21; Si(l) 1.83 -0.80 0.45; Si(l) 2.04 -3.70 1.60"}, "notes": ["NiCp(NO)* is bound differently on the clean face (Ni to 3 Ni and 2 Si; C to 1 Ni (×4); N to 1 Ni), so the two faces' values are of unlike states."], "doubts": ["Some of these results are doubtful; see the notes after them."], "notes_on_the_results": {"doubts": ["In rev-vdW-DF2 1 of 4 starts of NiCp(NO)* didn't stay as they were. The lowest of those became NiCpN* + O*, 1.91 eV below the given state, which may be short-lived.", "NiCp(NO)* on the clean face has a ring that lies on the slab, and holds its Ni by only one carbon, so it's well on the way to splitting."]}, "run_times": ["a search for a fragment's layers with the learned potential PET-MAD (97 atoms): 3,870 s on 16 vCPUs (AMD EPYC).", "anneals by molecular dynamics, and relaxations with a learned potential, and not DFT (86 atoms): 100 s on one shared H100.", "relaxations with a learned potential, and not DFT, 2 runs (86 to 99 atoms): 1 to 23 s each on one shared H100.", "rev-vdW-DF2 relaxation of a slab in our DFT code, 9 runs (86 to 99 atoms): 56 to 550 s each on 16 vCPUs (AMD EPYC, Intel Xeon).", "rev-vdW-DF2 single point on a slab in our DFT code, with a search for lower electronic states, 4 runs (86 to 99 atoms): 45 to 583 s each on 16 vCPUs (AMD EPYC, Intel Xeon).", "a search for a fragment's poses with the learned potential PET-MAD (99 atoms): 1,593 s on 16 vCPUs (Intel Xeon).", "r²SCAN+rVV10 single point on a slab in our DFT code, with a search for lower electronic states, 2 runs (86 to 99 atoms): 115 to 596 s each on 16 vCPUs (AMD EPYC, Intel Xeon).", "optB88-vdW single point on a slab in our DFT code, with a search for lower electronic states, 2 runs (86 to 99 atoms): 66 to 230 s each on 16 vCPUs (Intel Xeon).", "RPBE single point on a slab in our DFT code, with a search for lower electronic states, 2 runs (86 to 99 atoms): 58 to 259 s each on 16 vCPUs (AMD EPYC, Intel Xeon).", "rev-vdW-DF2 force constants of an adsorbate by finite differences in our DFT code, 3 runs (99 atoms): 387 to 1,812 s each on 16 vCPUs (AMD EPYC, Intel Xeon)."]}